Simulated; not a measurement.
{"formula": "RbIn2NpBr6", "space_group": "R3", "property": "Mössbauer parameters", "of": {"nucleus": "237Np"}, "method": {"name": "r²SCAN", "program": "dft", "known_error": "In our tests its isomer shifts missed 6 measured ones by 6 mm/s on average, of a range of 92."}, "notes": ["The parameters are for atoms at rest. They are calculated with harder PAW data than usual. Velocities are for the γ ray of 59.54 keV. They are calculated without the U, on the structure and in the magnetic order that r²SCAN+U gave. The coupling is eQVzz, for the ground level's tabulated quadrupole moment Q of +3886 mb (Stone, IAEA, INDC(NDS)-0833, 2021).", "The isomer shift is against NpAl₂, from the density at the nucleus by a straight line that is fitted to the measured shifts of 6 sites. So few sites, of which only one is in a metal, make the known error itself unsure. The one of Np(VI) was missed by 16 mm/s when it was left out of the fit. We haven't compared this nucleus's calculated couplings with measured ones.", "Spin–orbit coupling is left out, which can move the gradients at and beside In and Np. In our tests it moved some heavy elements' by next to nothing, and Bi's in Bi₂Se₃ by over half.", "The gradients are those of the magnetic state, whose order, uneven filling of the orbitals or slight distortion can give a site a gradient or an asymmetry that the structure's symmetry forbids.", "The remaining notes are on the crystal's structure and ground state.", "The ground state's moments on neptunium are the spins alone, without the orbital moments that spin–orbit coupling brings. The real moments on neptunium, and their order, may be quite different, or they may vanish.", "r²SCAN+U can choose the wrong magnetic order, or give one to a crystal that really has none."], "caution": "The crystal's structure or ground state is in some doubt; see the notes after the results.", "values": {"sites": {"Np": {"isomer_shift_mm_per_s": 29, "quadrupole_coupling_mm_per_s": null}}}, "structure": {"cell": {"a": 8.285, "c": 20.694}, "sites": [["Rb", "3a", 0, 0, 0], ["In", "3a", 0, 0, 0.2094], ["In", "3a", 0, 0, 0.7205], ["Np", "3a", 0, 0, 0.5154], ["Br", "9b", 0.0658, 0.3459, 0.1092], ["Br", "9b", 0.0728, 0.681, 0.2756]], "relaxed_in": "r²SCAN+U (U = 1 eV on Np)", "starting_structure": "a calculated one from the Alexandria database"}, "ground_state": {"method": "r²SCAN+U", "program": "dft", "energy_above_hull_meV_per_atom": 50, "magnetic_order": "ferromagnetic", "kind_of_order_is_decided_in_this_method": false}, "notes_on_the_results": {"notes": ["At Np the calculation gives a quadrupole coupling eQVzz of −10.82 mm/s, from Vzz = −5.53 along c and η = 0, with Vzz in 10²¹ V/m².", "No quadrupole coupling is given as a value, since the f shell may be partly filled, and this calculation can't be relied on for which of its orbitals are filled.", "No hyperfine field is given, since at Np it usually comes mostly from the 5f electrons' orbital moment, which needs spin–orbit coupling.", "The remaining notes are on the crystal's structure and ground state.", "The magnetic order is undecided, since the lowest states are too close to rank with confidence. The spins lie 8.3 Å or more apart and hardly couple, so they would be paramagnetic at all but the lowest temperatures.", "The gap depends on the order: in r²SCAN+U and on the same k-points, another state, with opposed spins and no net moment, has a gap that is 0.06 eV wider.", "The electrons with a U may settle in several states, and this is the lowest that a search found in this cell."]}, "run_times": {"this_property": ["r²SCAN single point (10 atoms, 3×3×3 k-mesh, spin-polarised): 41 s on 4 vCPUs (Intel Xeon).", "r²SCAN single point (10 atoms, 98 k-points, spin-polarised): 11 s on 16 vCPUs (AMD EPYC).", "r²SCAN single point with electric field gradients (10 atoms, 98 k-points, spin-polarised, 800 eV cutoff): 63 s on 16 vCPUs (Intel Xeon).", "Together these used 22 vCPU-minutes."]}}